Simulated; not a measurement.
{"formula": "Rb2ZnMnF6", "space_group": "Fm-3m", "property": "refractive index and optical absorption", "method": {"name": "r²SCAN+U by independent particles, moved to HSE06's gap, without excitons, local fields, phonons or spin–orbit coupling", "program": "dft", "known_error": "We have no test on magnets, and in our tests on 54 other crystals with direct gaps over 1.2 eV, it missed the refractive index measured below the gap by 3% on average."}, "notes": ["In a magnet one shift for all transitions is crude, and those within an ion's own shell, which colour many such crystals, are missing. Its magnetic order, with its orbitals, has less symmetry than the given structure, and so adds to any difference between polarisations. Domains, or warmth, would average that part out.", "The onsets share the error of HSE06's gap. We have no test on such salts of divalent manganese, and in our tests on ten ionic halides without moments, to which it gave 4 to 6 eV, HSE06 was 1.1 to 2.6 eV narrower than the measured band gap.", "The remaining notes are on the crystal's structure and ground state.", "In our tests on five chlorides and bromides, the gap in r²SCAN with a U was up to 1.5 eV too narrow. We have tested no fluoride, whose gap may be several eV too narrow.", "r²SCAN+U can choose the wrong magnetic order, or give one to a crystal that really has none."], "structure": {"cell": {"a": 8.345}, "sites": [["Rb", "8c", 0.25, 0.25, 0.25], ["Zn", "4a", 0, 0, 0], ["Mn", "4b", 0.5, 0.5, 0.5], ["F", "24e", 0.2453, 0, 0]], "relaxed_in": "r²SCAN+U (U = 1.7 eV on Mn)", "starting_structure": "a calculated one from the Alexandria database"}, "values": {"refractive_index_at_long_wavelengths": 1.52, "electronic_permittivity": 2.3, "refractive_index_at_589_nm": 1.53, "abbe_number": 81, "onset_of_direct_absorption_at_1_per_μm_eV": 6.21, "onset_above_band_gap_eV": 1.33, "onset_of_direct_absorption_at_10_per_μm_eV": 7.19, "direct_absorption_at_589_nm_per_μm": 0, "efficiency_of_an_ideal_solar_cell_0.5_μm_thick_by_direct_absorption_percent": 0.0}, "ground_state": {"method": "r²SCAN+U", "program": "dft", "energy_above_hull_meV_per_atom": 0, "magnetic_order": "antiferromagnetic"}, "notes_on_the_results": {"notes": ["Every transition is moved up by 1.15 eV, which makes the least direct gap 4.89 eV, as in HSE06. That is also its band gap.", "The transition across r²SCAN+U's least direct gap is forbidden or nearly so: its Kane energy 2|p|²/m is under 0.01 eV. No transition at that point up to 3.0 eV higher has a mean Kane energy of 1 eV.", "Direct absorption that is under 1 per μm, but can still matter in a thick piece, begins at the least direct gap of 4.89 eV.", "Some polarisation reaches 1 per μm at 6.14 eV, and at 6.50 eV all of them do, a spread of 0.36 eV.", "Up to 12 eV, the mean ε₂, smoothed by 0.1 eV, has peaks of 0.49 at 7.3 eV, 0.85 at 9.2 eV and 2.4 at 10.1 eV."]}, "run_times": {"this_property": ["HSE06 single point (20 atoms, 32 k-points, spin-polarised): 42 s on 16 vCPUs (Intel Xeon).", "r²SCAN+U single point with independent-particle optics (20 atoms, 216 k-points, 159 bands, k·p interpolation between the k-points, spin-polarised): 67 s on 16 vCPUs (Intel Xeon).", "r²SCAN+U single point with independent-particle optics (20 atoms, 216 k-points, 1 k-point for the optics, 46 empty bands, spin-polarised): 34 s on 16 vCPUs (Intel Xeon).", "Together these used 38 vCPU-minutes."]}}